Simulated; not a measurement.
{"formula": "AgBiMo2O8", "space_group": "I-4", "property": "Raman spectrum", "method": {"name": "harmonic modes at Γ, from force constants, Born charges and Raman tensors by perturbation theory in r²SCAN, with Placzek's formula for a powder's areas at 532 nm and 300 K, off resonance", "program": "The DFT code, with our own scripts for the modes, their symmetries and their areas", "known_error": "In our tests on 40 insulators, half of 110 measured Raman lines were met within 1.4%, and nine in ten within 7%; the line of largest area was the one that is measured strongest in 8 of 10 crystals (whose spectra we took from memory), and no efficiency was set against a measured one."}, "notes": ["Strongest means of largest area. Widths aren't calculated, and a narrow line may stand taller.", "Only a few kinds of bond are examined in naming a mode's motion, so it may also stretch others.", "The vibrations are calculated without spin–orbit coupling, which can shift them with such heavy atoms.", "The remaining notes are on the crystal's structure and ground state.", "r²SCAN puts Cu's and Ag's filled d levels too high, so such a compound's gap is typically 0.8 to 1.5 eV too narrow, and can close.", "With spin–orbit coupling a gap in r²SCAN is usually too narrow, so it needn't be nearer the real one than the gap without."], "caution": "Some of these results are doubtful; see the notes after them.", "structure": {"cell": {"a": 5.286, "c": 11.486}, "sites": [["Ag", "2a", 0, 0, 0], ["Bi", "2c", 0, 0.5, 0.25], ["Mo", "2b", 0, 0, 0.5], ["Mo", "2d", 0, 0.5, 0.75], ["O", "8g", 0.1443, 0.238, 0.4126], ["O", "8g", 0.1559, 0.7398, 0.8319]], "relaxed_in": "r²SCAN", "starting_structure": "a calculated one from the Open Quantum Materials Database"}, "values": {"lines_allowed_by_symmetry": 24, "strongest_line_cm-1": 870, "strongest_line_percent_of_area": 23, "strongest_line_efficiency_1e-9_per_cm_per_sr": 1300, "total_efficiency_1e-9_per_cm_per_sr": 5700, "lines": [{"frequency_cm-1": 44, "symmetry": "B", "area_percent_of_strongest": null, "kinetic_energy_and_motion": "Bi 50%, Mo 27%, O 23%"}, {"frequency_cm-1": 56, "symmetry": "E", "area_percent_of_strongest": 18, "kinetic_energy_and_motion": "Bi 54%, O 19%"}, {"frequency_cm-1": 84, "symmetry": "B", "area_percent_of_strongest": 31, "kinetic_energy_and_motion": "Mo 37%, Ag 35%, Bi 17%"}, {"frequency_cm-1": 92, "symmetry": "E", "area_percent_of_strongest": 9, "kinetic_energy_and_motion": "Ag 62%, Mo 18%, O 17%"}, {"frequency_cm-1": 120, "symmetry": "B", "area_percent_of_strongest": 1, "kinetic_energy_and_motion": "Ag 48%, Mo 38%"}, {"frequency_cm-1": 129, "symmetry": "E", "area_percent_of_strongest": 3, "kinetic_energy_and_motion": "O 91%; turns MoO₄ groups"}, {"frequency_cm-1": 138, "symmetry": "E", "area_percent_of_strongest": 3, "kinetic_energy_and_motion": "Mo 59%, O 34%; shifts MoO₄ groups"}, {"frequency_cm-1": 195, "symmetry": "A", "area_percent_of_strongest": 20, "kinetic_energy_and_motion": "O 100%; turns MoO₄ groups"}, {"frequency_cm-1": 230, "symmetry": "B", "area_percent_of_strongest": "<1", "kinetic_energy_and_motion": "O 83%, Mo 17%; bends MoO₄ groups"}, {"frequency_cm-1": 231, "symmetry": "E", "area_percent_of_strongest": 4, "kinetic_energy_and_motion": "O 88%; turns MoO₄ groups"}, {"frequency_cm-1": 244, "symmetry": "A", "area_percent_of_strongest": 7, "kinetic_energy_and_motion": "O 100%; turns MoO₄ groups"}, {"frequency_cm-1": 293, "symmetry": "E", "area_percent_of_strongest": 3, "kinetic_energy_and_motion": "O 83%, Mo 17%; bends MoO₄ groups"}, {"frequency_cm-1": 310, "symmetry": "B", "area_percent_of_strongest": 24, "kinetic_energy_and_motion": "O 100%; bends MoO₄ groups"}, {"frequency_cm-1": 315, "symmetry": "A", "area_percent_of_strongest": 45, "kinetic_energy_and_motion": "O 100%; bends MoO₄ groups"}, {"frequency_cm-1": 371, "symmetry": "B", "area_percent_of_strongest": 5, "kinetic_energy_and_motion": "O 96%; bends MoO₄ groups"}, {"frequency_cm-1": 382, "symmetry": "E", "area_percent_of_strongest": 7, "kinetic_energy_and_motion": "O 94%; bends MoO₄ groups"}, {"frequency_cm-1": 399, "symmetry": "B", "area_percent_of_strongest": 3, "kinetic_energy_and_motion": "O 96%; bends MoO₄ groups"}, {"frequency_cm-1": 413, "symmetry": "A", "area_percent_of_strongest": 32, "kinetic_energy_and_motion": "O 100%; bends MoO₄ groups"}, {"frequency_cm-1": 726, "symmetry": "E", "area_percent_of_strongest": 4, "kinetic_energy_and_motion": "O 75%, Mo 25%; stretches Mo–O antisymmetrically"}, {"frequency_cm-1": 734, "symmetry": "B", "area_percent_of_strongest": 2, "kinetic_energy_and_motion": "O 79%, Mo 20%; stretches Mo–O antisymmetrically"}, {"frequency_cm-1": 761, "symmetry": "E", "area_percent_of_strongest": 7, "kinetic_energy_and_motion": "O 78%, Mo 22%; stretches Mo–O antisymmetrically"}, {"frequency_cm-1": 784, "symmetry": "B", "area_percent_of_strongest": 17, "kinetic_energy_and_motion": "O 77%, Mo 22%; stretches Mo–O antisymmetrically"}, {"frequency_cm-1": 864, "symmetry": "A", "area_percent_of_strongest": 94, "kinetic_energy_and_motion": "O 100%; stretches Mo–O symmetrically"}, {"frequency_cm-1": 870, "symmetry": "A", "area_percent_of_strongest": 100, "kinetic_energy_and_motion": "O 100%; stretches Mo–O symmetrically"}], "optical_modes_by_where_symmetry_allows_them": {"Raman": "6A", "Raman and infrared": "9B + 9E"}, "mean_electronic_permittivity": 5.51}, "ground_state": {"method": "r²SCAN", "program": "dft", "energy_above_hull_meV_per_atom": 0, "magnetic_order": "none"}, "notes_on_the_results": {"notes": ["Its lines under 50 cm⁻¹ aren't counted among the strongest, in the shares or in the efficiencies. They lie close to the laser's own line, and their areas go nearly as the inverse square of an unsure frequency. As calculated, and in percent of the strongest line above 50 cm⁻¹, the area is 7 at 44 cm⁻¹.", "The line at 864 cm⁻¹ is 94% as strong as the strongest, so a small error could make them change places.", "In the vibration at 870 cm⁻¹, with the largest move of an atom taken as 0.1 Å, the first-order changes of length include +0.01 to +0.10 Å for Mo–O (1.78 Å long) and −0.07 to −0.01 Å for Bi–O (2.45 to 2.47 Å long).", "For the three strongest lines above 50 cm⁻¹, the sites with at least 15% of the kinetic energy are: O1 (99%) in the A line at 870 cm⁻¹; O2 (99%) in the A line at 864 cm⁻¹; O1 (50%) and O2 (50%) in the A line at 315 cm⁻¹. An element's sites are numbered in the structure's order.", "With a least direct gap of only 2.45 eV in r²SCAN, the Raman strengths are rough, and in our test a gap of 1.2 eV gave ZnO the wrong strongest line. They grow fast as a gap narrows, so any error in the gap shows in them, and a laser of 2.33 eV that is near the real gap, or above it, gives other strengths, by resonance.", "Polar modes are given at their transverse frequencies, with only the Raman area that is scattered within about 15 cm⁻¹ of those. Their longitudinal and oblique waves scatter at other frequencies, up to 878 cm⁻¹, and are left out of the lines, the total and the shares.", "A separate calculation of its harmonic spectrum, by frozen waves, found no imaginary mode at its own wavevectors."]}, "run_times": {"this_property": ["r²SCAN DFPT Γ-point phonons, permittivity and Born charges with their ground state (12 atoms, 5×5×5 k-mesh, further k-points of its own for the field's response): 34 s on 16 vCPUs (AMD EPYC).", "r²SCAN DFPT Γ-point phonons with their ground state (12 atoms, 432 k-points): 66 s on 16 vCPUs (AMD EPYC).", "r²SCAN DFPT Raman tensors and χ⁽²⁾ with their ground state (12 atoms, 5×5×5 k-mesh, further k-points of its own for the field's response): 54 s on 16 vCPUs (AMD EPYC).", "Together these used 41 vCPU-minutes."]}}